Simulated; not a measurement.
{"formula": "Cs4PoO5", "space_group": "I4", "property": "relaxed structure and formation energy", "method": {"name": "r²SCAN", "program": "our DFT code", "known_error": "On oxides and halides in our tests, it missed measured formation enthalpies by 0.07 eV per atom and volumes by 1% on average."}, "notes": ["A learned potential took the relaxation's first steps, and DFT finished it. No distortion of lower symmetry was looked for, except any that an order of spins or orbitals brings, so the crystal may be unstable against one.", "The values with spin–orbit coupling rest on a further run, with no atom moved. All the others leave it out. In our tests on six compounds, our DFT code and VASP differed by 0.01 eV per atom on average in the coupling's effect on the formation energy.", "The hull is built from a list of measured and predicted phases of these elements, in the same method. Most of those were relaxed by a learned potential and then loosely by DFT, which in a few left the potential's cell as it was.", "Without spin–orbit coupling, which lowers free atoms of Tl, Pb, Bi and Po, the cohesive energy is too high.", "The density takes Po's mass number as 209.", "A label such as O1 counts that element's sites, in the structure's order.", "The formation energy is relative to bcc Cs, simple cubic Po and O₂ molecules.", "Nearly all the compounds of Po from which the hull is built are copies of like elements' compounds, so a missing competing phase is likelier than usual.", "Polonium has no stable isotope, so this crystal is radioactive."], "caution": "Some of these results are doubtful; see the notes after them.", "structure": {"cell": {"a": 8.956, "c": 6.158}, "sites": [["Cs", "8c", 0.0945, 0.3004, 0], ["Po", "2a", 0, 0, 0.4679], ["O", "2a", 0, 0, 0.1473], ["O", "8c", 0.0746, 0.211, 0.5268]], "relaxed_in": "r²SCAN", "before_relaxation": {"source": "a guess, made by putting other elements into another crystal's structure, with its cell estimated from like compounds, by learned potentials and a fit to DFT's volumes", "space_group": "I4", "cell": {"a": 8.862, "c": 6.123}, "sites": [["Cs", "8c", 0.0905, 0.3018, 0], ["Po", "2a", 0, 0, 0.4661], ["O", "2a", 0, 0, 0.1425], ["O", "8c", 0.0764, 0.2132, 0.5264]]}}, "values": {"formation_energy_eV_per_atom": -1.341, "energy_above_hull_meV_per_atom": 0, "cohesive_energy_eV_per_atom": 3.25, "band_gap_eV": 1.64, "gap_is_direct": true, "least_direct_gap_eV": 1.64, "density_g_per_cm3": 5.52, "volume_Å3_per_atom": 24.7, "magnetic_order": "none", "formation_energy_with_spin_orbit_eV_per_atom": -1.276, "band_gap_with_spin_orbit_eV": 1.67, "least_direct_gap_with_spin_orbit_eV": 1.67, "dimensions_of_bonding": 3, "is_polar": true, "nearest_neighbours_Å": {"Po–O": 1.97, "Cs–O": 2.96}, "neighbours": {"Cs": "6 O at 2.96 to 3.62 Å", "Po": "5 O (1 at 1.97 and 4 at 2.04 Å) [PoO₅ square pyramid]", "O1": "1 Po at 1.97 Å and 4 Cs at 2.96 Å", "O2": "1 Po at 2.04 Å and 5 Cs at 2.97 to 3.62 Å"}, "shortest_distances_of_other_pairs_Å": {"Cs–Cs": 3.96}, "lowest_mixture_of_other_formulas": [{"formula": "Cs2PoO3", "space_group": "P-3", "share_of_atoms": 0.6, "formation_energy_eV_per_atom": -1.423, "structure_is_by_analogy": true}, {"formula": "Cs2O2", "space_group": "Immm", "share_of_atoms": 0.4, "formation_energy_eV_per_atom": -1.144, "structure_is_from": "the Materials Project"}], "energy_above_that_mixture_meV_per_atom": -30}, "notes_on_the_results": {"notes": ["Another structure of this formula, one built by analogy with a form of Na₄TeO₅, in space group P-1, lies 32 meV per atom above the crystal.", "The relaxed crystal is itself among the listed phases, one built by analogy with a form of Cs₄TeO₅.", "No moments survive from a start with parallel spins.", "The band gap is direct, at Γ. The valence bands are as high at a point near k = (0.33, 0, 0), to within 0.01 eV. Here k is in the reciprocal axes of the conventional cell.", "Spin–orbit coupling narrows the gap in r²SCAN little, if at all. In our tests on such compounds of Pb, Bi or Po, that gap was typically 20 to 30% narrower than HSE06's, which may itself be too wide."]}, "run_times": {"relaxation_and_ground_state": ["The learned potential PET-MAD, first guess at the structure, which DFT may not use (10 atoms): 13 s on 4 vCPUs (AMD EPYC).", "Our DFT code, r²SCAN single point, 3 runs (10 atoms): from 8 s (32 k-points) to 40 s (45 k-points, spin-polarised) on 4 vCPUs (Intel Xeon), summing to 74 s.", "Our DFT code, r²SCAN relaxation (10 atoms, 45 k-points, 9 steps): 1.7 min on 4 vCPUs (Intel Xeon).", "Our DFT code, r²SCAN single point with band energies, 2 runs (10 atoms, 45 k-points): 11 s (bands at 16 k-points) and 28 s (bands at 42 k-points) on 4 vCPUs (Intel Xeon).", "Our DFT code, r²SCAN+SOC single point with band energies (10 atoms, 32 k-points, bands at 9 k-points): 26 s on 16 vCPUs (Intel Xeon).", "Together these used 22 vCPU-minutes."]}}